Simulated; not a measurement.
{"film": "amorphous SiOCN with 11% H", "guest": "Mo", "method": "Plane-wave PAW DFT in our DFT code, at Γ, in fixed periodic cells with one added atom of the guest. Many starts were proposed by a learned potential, and r²SCAN found every structure here, with a cutoff of 330 eV, coarse grids and a held total spin. Energies are single points at those structures, with a free spin and the program's search for lower electronic states, in r²SCAN, r²SCAN+rVV10 and PBEsol at 570 eV, and in HSE06 and DD-PBE0 at 510 eV. (The cutoffs are smooth, and the program's warnings quote their upper ends, 10% higher.) Another method may prefer another site, spin or path than r²SCAN's. DD-PBE0 is PBE0 with 1/ε∞ of exact exchange, here 0.36. A full shell with a wide gap was tested for a magnetic state only in r²SCAN. There is no spin–orbit coupling, and no thermal or zero-point term. A cell's highest filled and lowest empty Kohn–Sham levels are given where they lie at the guest, shifted for its images, which can put them outside the gap.", "cells": "The film is modelled by 5 periodic cells, with no surface, which were chosen from 12 for a low energy and a wide gap. Each was built from chosen groups, with no dangling bond, by Wooten, Winer and Weaire's bond switching on our own rough springs, at a chosen 2.25 g/cm³, so its chemistry is assumed, and a deposited film has more defects. The learned potential PET-MAD-S 1.6 then relaxed each, with or without a brief anneal, and kept whichever of 40 or more local disturbances lowered it, and r²SCAN+rVV10 relaxed it to zero stress. This record uses 3 of them.", "check_against_measurements": "We found no measured energy of solution or charge level to check these against. Ten ions' bonds in silica, two silicate glasses and As₂Se₃ were a mean of 3.7% from those in X-ray absorption, and mostly too long, which missed our mark of 3%. The measured ions have compensating charges nearby, which these lack, and six are in a glass of another composition.", "known_errors": "Cells scatter by a median 0.14 eV, and in 10 trials another seed's first search moved the stablest energy by a mean of 0.15 eV (each about 6% of a typical one), and at worst by 0.65 eV. In cells four times as large, 9 energies at charge +1 moved by a mean of 0.02 eV (about 1%), 16 at +2 by 0.10 eV (2%), and 10 at higher charges by 0.25 eV (5%), and at worst by 0.53 eV. About a tenth of charged sites have a potential that is centred away from the guest, and can be further off. VASP's r²SCAN, at the same structures, differed from 21 energies of solution by a mean of 0.04 eV (1.5%). A search twice as hard found a site over 0.1 eV lower for 16 of 81 charges, and ended that much higher for 3. Real films have rarer and deeper sites, and other defects, than a few small cells do, and their density may differ.", "film_alone": {"atoms_in_a_cell": {"Si": 40, "O": 40, "N": 18, "C": 10, "H": 14}, "density_g_per_cm3": 2.35, "r²SCAN_permittivity_at_Γ_as_a_median_of_three_cells": {"static": 4.79, "optical": 2.75}, "gap_at_Γ_eV": {"r²SCAN": 4.75, "r²SCAN+rVV10": 4.66, "PBEsol": 4.15, "HSE06": 5.63, "DD-PBE0": 7.36}}, "definitions": "An energy of solution is that of moving one atom from its own crystal (bcc Mo, relaxed in each semilocal method on a dense mesh), or from the vacuum, to the lowest site found in a cell. Any electrons go to or from the middle of that method's gap. A real contact sets another Fermi level, and each eV higher adds the charge × 1 eV, so a negative energy needn't mean that the metal dissolves. A charge is the whole cell's, and needn't be the guest's oxidation state. Its images are corrected by Kumagai and Oba's scheme. Charges from 0 to +3 were tried. A learned potential relaxed over 100 starts in a cell, in its voids and its bonds, and at each charge r²SCAN relaxed the lowest few and some others. In cell 3 r²SCAN also started from low sites found there for Al. In cell 1 r²SCAN also started from low sites found there for Tl. The guest replaces no atom, so a slow reaction with the film could end lower. A charge has values only if r²SCAN leaves no loose electron, hole or spin in the film in at least half of the cells, though the film's own bonds may take up or give a pair of electrons. A level under 0 or over the gap lies in a band. Two of the film's atoms count as bonded up to 0.33 Å over their covalent radii's sum, unless both are Si, Ge, B or P and they share two or more N, O or C neighbours. A bond is listed as broken or made only if their distance also changes by over 0.5 Å, and a metal's contacts with metals, Si or Ge aren't listed.", "stablest_charge_at_mid-gap": {"r²SCAN": "0", "PBEsol": "0", "HSE06": "0", "DD-PBE0": "0"}, "references'_moments_μB": {"the_free_atom": 6.0}, "mean_charge_levels_over_the_valence_edge_eV": {"r²SCAN": {"+3/+2": -0.26, "+2/+1": 0.98}, "r²SCAN+rVV10": {"+3/+2": -0.25, "+2/+1": 1.02, "+1/0": 2.07}, "PBEsol": {"+3/+2": -0.2, "+2/+1": 0.9, "+1/0": 1.86}, "HSE06": {"+3/+2": 0.35, "+2/+1": 1.64, "+1/0": 2.71}, "DD-PBE0": {"+3/+2": 1.2, "+2/+1": 2.62, "+1/0": 3.68}}, "methods_agree_on": {"the_stablest_charge": true, "the_sign_from_its_crystal": true, "the_sign_from_the_free_atom": true}, "by_charge": {"0": {"r²SCAN_lowest_sites": {"cell 1": {"film's_bonds_changed": {"broken": {"N–H": 1}}, "neighbours_Å": "H 1.70, N 2.11, O 2.42", "guest's_Bader_charge_e": 1.06, "cell's_moment_μB": 4.0, "guest's_Hirshfeld_moment_μB": 3.55, "highest_filled_level": {"over_the_film's_valence_edge_eV": 1.74, "share_on_the_guest": 0.64}, "lowest_empty_level": {"over_the_film's_valence_edge_eV": 4.24, "share_on_the_guest": 0.46}}, "cell 2": {"film's_bonds_changed": {"broken": {"N–H": 1}}, "guest's_Bader_charge_e": 1.13, "cell's_moment_μB": 4.0, "guest's_Hirshfeld_moment_μB": 3.52, "highest_filled_level": {"over_the_film's_valence_edge_eV": 1.83, "share_on_the_guest": 0.68}}, "cell 3": {"film's_bonds_changed": {"broken": {"Si–C": 1}}, "guest's_Bader_charge_e": 0.85, "cell's_moment_μB": 4.0, "guest's_Hirshfeld_moment_μB": 3.51, "highest_filled_level": {"over_the_film's_valence_edge_eV": 1.73, "share_on_the_guest": 0.78}, "lowest_empty_level": {"over_the_film's_valence_edge_eV": 4.42, "share_on_the_guest": 0.6}}}}, "+3": {"mean_from_its_crystal_eV": {"r²SCAN": 7.93, "r²SCAN+rVV10": 7.74, "PBEsol": 8.27}, "r²SCAN_lowest_sites": {"cell 1": {"charge_correction_in_that_eV": 2.95, "film's_bonds_changed": {"broken": {"Si–O": 2, "Si–N": 1}, "made": {"Si–O": 2, "Si–N": 1}}, "neighbours_Å": "O 2.08, O 2.16, O 2.16, O 2.19, O 2.27", "guest's_Bader_charge_e": 1.98, "cell's_moment_μB": 3.0, "guest's_Hirshfeld_moment_μB": 2.59, "lowest_empty_level": {"over_the_film's_valence_edge_eV": -0.49, "share_on_the_guest": 0.69}}, "cell 3": {"charge_correction_in_that_eV": 2.63, "film's_bonds_changed": {"broken": {"Si–O": 1}, "made": {"Si–O": 1}}, "guest's_Bader_charge_e": 1.82, "cell's_moment_μB": 3.0, "guest's_Hirshfeld_moment_μB": 2.43, "highest_filled_level": {"over_the_film's_valence_edge_eV": -1.18, "share_on_the_guest": 0.62}, "lowest_empty_level": {"over_the_film's_valence_edge_eV": 0.73, "share_on_the_guest": 0.7}}}}}, "doubts": ["Some of these results are doubtful; see the notes after them."], "notes_on_the_results": {"doubts": ["No lower charge than the stablest was tried.", "At charge +2 in cell 1, the film ends 0.07 eV lower in r²SCAN once the guest is taken out again, and that gain isn't counted.", "At charge +2, the cells' sites rank quite differently in DD-PBE0 than in r²SCAN, so the mean there is probably too high, and its levels unsure.", "At charge +3 in cell 1, the film ends 0.07 eV lower in r²SCAN once the guest is taken out again, and that gain isn't counted."]}, "run_times": ["the guest's starting places, by geometry alone, 3 runs: 18 to 20 s each on 4 vCPUs (Intel Xeon).", "relaxations with a learned potential, and not DFT, 24 runs (123 atoms): 3 to 32 s each on one shared H100.", "relaxations at each charge, in r²SCAN at the searches' cutoff, in our DFT code, 3 runs (123 atoms): 5,480 to 6,618 s each on 16 vCPUs (Intel Xeon).", "relaxations at each charge, in r²SCAN at the searches' cutoff, in our DFT code, 8 runs (123 atoms): 212 to 465 s each on 4 vCPUs (AMD EPYC 9755).", "single points in r²SCAN, then r²SCAN+rVV10, then PBEsol, with the search for lower states, in our DFT code, 15 runs (122 to 123 atoms): 45 to 1,009 s each on 8 vCPUs (AMD EPYC, AMD EPYC 9755, Intel Xeon).", "single points in HSE06, then DD-PBE0, with the search for lower states, in our DFT code, 3 runs (122 atoms): 16 to 19 s each on one H200.", "relaxations of the film with the guest taken out, in r²SCAN at the searches' cutoff, in our DFT code, 3 runs (122 atoms): 212 to 965 s each on 4 vCPUs (AMD EPYC, AMD EPYC 9755, Intel Xeon).", "single points in r²SCAN, with the search for lower states, in our DFT code, 2 runs (122 atoms): 42 to 91 s each on 8 vCPUs (AMD EPYC).", "single points in HSE06, then DD-PBE0, with the search for lower states, in our DFT code, 3 runs (123 atoms): 656 to 1,158 s each on 16 vCPUs (AMD EPYC, Intel Xeon).", "single points in HSE06, then DD-PBE0, with the search for lower states, in our DFT code, 9 runs (123 atoms): 33 to 54 s each on one H100.", "the free atom in r²SCAN, in our DFT code (1 atoms): 24 s on 8 vCPUs (AMD EPYC).", "the free atom in r²SCAN+rVV10, in our DFT code (1 atoms): 32 s on 8 vCPUs (AMD EPYC).", "the free atom in PBEsol, in our DFT code (1 atoms): 15 s on 8 vCPUs (AMD EPYC).", "the free atom in HSE06, in our DFT code (1 atoms): 23 s on 8 vCPUs (AMD EPYC).", "the free atom in DD-PBE0, in our DFT code (1 atoms): 27 s on 8 vCPUs (AMD EPYC).", "the guest's own crystal, relaxed in r²SCAN, in our DFT code (1 atoms): 11 s on 8 vCPUs (AMD EPYC).", "the guest's own crystal, relaxed in r²SCAN+rVV10, in our DFT code (1 atoms): 14 s on 8 vCPUs (AMD EPYC).", "the guest's own crystal, relaxed in PBEsol, in our DFT code (1 atoms): 8 s on 8 vCPUs (AMD EPYC)."]}